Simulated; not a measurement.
{"material": "amorphous HoYO₃ on 4H-SiC", "family": "amorphous insulators on GaN and silicon carbide", "design": {"channel": "4H-SiC", "host": "Ho", "guest": "Y", "share": 0.5, "nitrogen": 0}, "what": "one periodic stack of amorphous HoYO₃ and 4H-SiC(0001), with two interfaces", "formula": "Ho18Y18C120H24O66Si120", "method": "Quenched from the melt with the learned potential PET-MAD, and partly relaxed in r²SCAN (our DFT code) with the channel's inner planes held. The barriers use this stack's line-up, HSE06 edges for the channel, and dielectric-dependent PBE0 edges for the vibrating glass. The channel is two mirrored halves, whose backs are capped with hydrogen and face each other across a gap.", "check_against_measurements": {"summary": "Barriers for holes were compared with 18 photoemission values from three groups, mostly of simple oxides on GaN. A change of insulator within one group's values was 0.63 eV off, against 1.03 eV for predicting no change, but among the metal oxides alone it was hardly better than predicting no change. Barriers for electrons failed the same check (1.6 eV off, no better than no change), and oxynitrides, the interface's own dipole and the other properties are unchecked.", "properties": {"barrier for holes": {"bar": "missed, with an error in a change of 0.63 eV, where 0.5 was allowed and predicting no change gives 1.03", "least_change_taken_as_resolved": "0.65 eV"}}, "failed": {"barrier for electrons": "an error in a change of 1.63 eV, against a bar of 0.50 and 1.60 for predicting no change"}}, "known_limit": "Against 12 measured cases on GaN and SiC, ten of this method's conduction edges were within about 0.8 eV, as often high as low. MgO's was about 3 eV too low, and that of an oxide of Al and Ti 1.5 eV too high. So a change in the barrier for electrons between insulators was no better than predicting none. Where our DFT code holds a lanthanide's 4f shell in the core, it uses pslibrary's PAW files with an added f projector. That projector was set by agreement with VASP, so a repeat in VASP isn't wholly independent.", "caveats": ["The learned potential treated Ho as Y. DFT has Ho with its 4f shell in the core, so the edges leave out any 4f levels.", "By our own rule, a cell is partly crystallised if its cations' strongest Bragg peak is over half a perfect crystal's. Glassy ones have 0.15 to 0.4 of it, and some lie between.", "The hybrid's gaps of these glasses can miss those of real films by about 2 eV either way. Silica's is 9.9 eV against a measured 8.9 (Afanas'ev and Stesmans, 2000), and MgO's barriers on GaN are 2.3 eV for holes and 0.1 for electrons, against a measured 1.2 and 2.8 (Supardan and colleagues, 2019)."], "caution": "Some of these results are doubtful; see the notes after them.", "quench_ps": 13.8, "partly_crystallised": false, "strongest_bragg_peak_of_the_cations": 0.449, "barriers_ev": {"electrons": 0.01, "holes": 2.516}, "r2scan_gap_at_one_k_point_ev": 1.097, "largest_force_left_ev_angstrom": 0.094, "structure_from_learned_potential": {"lattice_angstrom": [[9.228, 5.328, 0.0], [-9.228, 5.328, 0.0], [0.0, 0.0, 45.204]], "sites_fractional": [["Si", 0.9977, 0.5006, 0.6072], ["Si", 0.1686, 0.8349, 0.6076], ["Si", 0.0053, 0.0051, 0.6062], ["Si", 0.1675, 0.334, 0.6062], ["Si", 0.3303, 0.6662, 0.6064], ["Si", 0.3375, 0.169, 0.6065], ["Si", 0.4981, 0.5029, 0.6064], ["Si", 0.6652, 0.8344, 0.6072], ["Si", 0.5032, 0.002, 0.6071], ["Si", 0.6675, 0.3379, 0.6052], ["Si", 0.8351, 0.6705, 0.6079], ["Si", 0.8346, 0.1683, 0.605], ["C", 0.165, 0.6669, 0.5925], ["C", 0.3361, 0.0009, 0.5929], ["C", 0.1699, 0.1694, 0.5918], ["C", 0.3317, 0.5013, 0.5919], ["C", 0.4994, 0.8337, 0.5926], ["C", 0.5009, 0.3366, 0.5917], ["C", 0.668, 0.6698, 0.5928], ["C", 0.8338, 0.9999, 0.5927], ["C", 0.6672, 0.1691, 0.5921], ["C", 0.8343, 0.5039, 0.5923], ["C", 0.0017, 0.836, 0.5929], ["C", 0.0011, 0.3353, 0.5922], ["Si", 0.1662, 0.6667, 0.551], ["Si", 0.3337, 0.9999, 0.5511], ["Si", 0.1674, 0.1671, 0.5506], ["Si", 0.3329, 0.5002, 0.5506], ["Si", 0.4995, 0.8331, 0.551], ["Si", 0.4999, 0.3339, 0.5506], ["Si", 0.6671, 0.6673, 0.5512], ["Si", 0.8334, 1.0, 0.5508], ["Si", 0.6669, 0.1669, 0.5505], ["Si", 0.8337, 0.5012, 0.5509], ["Si", 0.0002, 0.8335, 0.5512], ["Si", 1.0, 0.3336, 0.5507], ["C", 0.1667, 0.5, 0.5367], ["C", 0.3333, 0.8333, 0.5367], ["C", 0.1667, 1.0, 0.5367], ["C", 0.3333, 0.3333, 0.5367], ["C", 0.5, 0.6667, 0.5367], ["C", 0.5, 0.1667, 0.5367], ["C", 0.6667, 0.5, 0.5367], ["C", 0.8333, 0.8333, 0.5367], ["C", 0.6667, 1.0, 0.5367], ["C", 0.8333, 0.3333, 0.5367], ["C", 0.0, 0.6667, 0.5367], ["C", 0.0, 0.1667, 0.5367], ["Si", 0.1667, 0.5, 0.4948], ["Si", 0.3333, 0.8333, 0.4948], ["Si", 0.1667, 1.0, 0.4948], ["Si", 0.3333, 0.3333, 0.4948], ["Si", 0.5, 0.6667, 0.4948], ["Si", 0.5, 0.1667, 0.4948], ["Si", 0.6667, 0.5, 0.4948], ["Si", 0.8333, 0.8333, 0.4948], ["Si", 0.6667, 1.0, 0.4948], ["Si", 0.8333, 0.3333, 0.4948], ["Si", 0.0, 0.6667, 0.4948], ["Si", 0.0, 0.1667, 0.4948], ["C", 0.1667, 0.6667, 0.4809], ["C", 0.3333, 0.0, 0.4809], ["C", 0.1667, 0.1667, 0.4809], ["C", 0.3333, 0.5, 0.4809], ["C", 0.5, 0.8333, 0.4809], ["C", 0.5, 0.3333, 0.4809], ["C", 0.6667, 0.6667, 0.4809], ["C", 0.8333, 0.0, 0.4809], ["C", 0.6667, 0.1667, 0.4809], ["C", 0.8333, 0.5, 0.4809], ["C", 0.0, 0.8333, 0.4809], ["C", 0.0, 0.3333, 0.4809], ["Si", 0.1667, 0.6667, 0.4391], ["Si", 0.3333, 0.0, 0.4391], ["Si", 0.1667, 0.1667, 0.4391], ["Si", 0.3333, 0.5, 0.4391], ["Si", 0.5, 0.8333, 0.4391], ["Si", 0.5, 0.3333, 0.4391], ["Si", 0.6667, 0.6667, 0.4391], ["Si", 0.8333, 0.0, 0.4391], ["Si", 0.6667, 0.1667, 0.4391], ["Si", 0.8333, 0.5, 0.4391], ["Si", 0.0, 0.8333, 0.4391], ["Si", 0.0, 0.3333, 0.4391], ["C", 1.0, 0.5, 0.4253], ["C", 0.1667, 0.8333, 0.4253], ["C", 0.0, 0.0, 0.4253], ["C", 0.1667, 0.3333, 0.4253], ["C", 0.3333, 0.6667, 0.4253], ["C", 0.3333, 0.1667, 0.4253], ["C", 0.5, 0.5, 0.4253], ["C", 0.6667, 0.8333, 0.4253], ["C", 0.5, 1.0, 0.4253], ["C", 0.6667, 0.3333, 0.4253], ["C", 0.8333, 0.6667, 0.4253], ["C", 0.8333, 0.1667, 0.4253], ["Si", 1.0, 0.5, 0.3834], ["Si", 0.1667, 0.8333, 0.3834], ["Si", 0.0, 0.0, 0.3834], ["Si", 0.1667, 0.3333, 0.3834], ["Si", 0.3333, 0.6667, 0.3834], ["Si", 0.3333, 0.1667, 0.3834], ["Si", 0.5, 0.5, 0.3834], ["Si", 0.6667, 0.8333, 0.3834], ["Si", 0.5, 1.0, 0.3834], ["Si", 0.6667, 0.3333, 0.3834], ["Si", 0.8333, 0.6667, 0.3834], ["Si", 0.8333, 0.1667, 0.3834], ["C", 0.1667, 0.6667, 0.3695], ["C", 0.3333, 0.0, 0.3695], ["C", 0.1667, 0.1667, 0.3695], ["C", 0.3333, 0.5, 0.3695], ["C", 0.5, 0.8333, 0.3695], ["C", 0.5, 0.3333, 0.3695], ["C", 0.6667, 0.6667, 0.3695], ["C", 0.8333, 0.0, 0.3695], ["C", 0.6667, 0.1667, 0.3695], ["C", 0.8333, 0.5, 0.3695], ["C", 0.0, 0.8333, 0.3695], ["C", 0.0, 0.3333, 0.3695], ["H", 0.1667, 0.6667, 0.3458], ["H", 0.3333, 0.0, 0.3458], ["H", 0.1667, 0.1667, 0.3458], ["H", 0.3333, 0.5, 0.3458], ["H", 0.5, 0.8333, 0.3458], ["H", 0.5, 0.3333, 0.3458], ["H", 0.6667, 0.6667, 0.3458], ["H", 0.8333, 0.0, 0.3458], ["H", 0.6667, 0.1667, 0.3458], ["H", 0.8333, 0.5, 0.3458], ["H", 0.0, 0.8333, 0.3458], ["H", 0.0, 0.3333, 0.3458], ["Si", 0.0003, 0.4978, 0.9996], ["Si", 0.169, 0.8359, 0.9988], ["Si", 0.9894, 0.9895, 0.9987], ["Si", 0.1703, 0.3422, 0.0011], ["Si", 0.336, 0.6733, 0.0009], ["Si", 0.3248, 0.1645, 0.9983], ["Si", 0.5025, 0.5048, 0.9976], ["Si", 0.6622, 0.8415, 0.0], ["Si", 0.5, 0.0083, 0.0005], ["Si", 0.6682, 0.3331, 0.9984], ["Si", 0.8376, 0.6651, 0.9985], ["Si", 0.8411, 0.1677, 0.0002], ["C", 0.1657, 0.6671, 0.0136], ["C", 0.3313, 0.0038, 0.0139], ["C", 0.1592, 0.1652, 0.0123], ["C", 0.3391, 0.5056, 0.0139], ["C", 0.4988, 0.8395, 0.0149], ["C", 0.4984, 0.3339, 0.0114], ["C", 0.6691, 0.6711, 0.0115], ["C", 0.8318, 0.9988, 0.0145], ["C", 0.6723, 0.1706, 0.0135], ["C", 0.833, 0.4989, 0.0133], ["C", 0.0, 0.8315, 0.0134], ["C", 0.0026, 0.336, 0.0148], ["Si", 0.1663, 0.6668, 0.0554], ["Si", 0.3326, 0.0007, 0.0554], ["Si", 0.1649, 0.1657, 0.055], ["Si", 0.3349, 0.501, 0.0557], ["Si", 0.4999, 0.8346, 0.056], ["Si", 0.4997, 0.3334, 0.0546], ["Si", 0.6671, 0.6673, 0.0547], ["Si", 0.8332, 0.9997, 0.0558], ["Si", 0.6679, 0.1677, 0.0553], ["Si", 0.8332, 0.4998, 0.0553], ["Si", 1.0, 0.833, 0.0553], ["Si", 0.0003, 0.3339, 0.056], ["C", 0.1667, 0.5, 0.0695], ["C", 0.3333, 0.8333, 0.0695], ["C", 0.1667, 1.0, 0.0695], ["C", 0.3333, 0.3333, 0.0695], ["C", 0.5, 0.6667, 0.0695], ["C", 0.5, 0.1667, 0.0695], ["C", 0.6667, 0.5, 0.0695], ["C", 0.8333, 0.8333, 0.0695], ["C", 0.6667, 1.0, 0.0695], ["C", 0.8333, 0.3333, 0.0695], ["C", 0.0, 0.6667, 0.0695], ["C", 0.0, 0.1667, 0.0695], ["Si", 0.1667, 0.5, 0.1114], ["Si", 0.3333, 0.8333, 0.1114], ["Si", 0.1667, 1.0, 0.1114], ["Si", 0.3333, 0.3333, 0.1114], ["Si", 0.5, 0.6667, 0.1114], ["Si", 0.5, 0.1667, 0.1114], ["Si", 0.6667, 0.5, 0.1114], ["Si", 0.8333, 0.8333, 0.1114], ["Si", 0.6667, 1.0, 0.1114], ["Si", 0.8333, 0.3333, 0.1114], ["Si", 0.0, 0.6667, 0.1114], ["Si", 0.0, 0.1667, 0.1114], ["C", 0.1667, 0.6667, 0.1254], ["C", 0.3333, 0.0, 0.1254], ["C", 0.1667, 0.1667, 0.1254], ["C", 0.3333, 0.5, 0.1254], ["C", 0.5, 0.8333, 0.1254], ["C", 0.5, 0.3333, 0.1254], ["C", 0.6667, 0.6667, 0.1254], ["C", 0.8333, 0.0, 0.1254], ["C", 0.6667, 0.1667, 0.1254], ["C", 0.8333, 0.5, 0.1254], ["C", 0.0, 0.8333, 0.1254], ["C", 0.0, 0.3333, 0.1254], ["Si", 0.1667, 0.6667, 0.1671], ["Si", 0.3333, 0.0, 0.1671], ["Si", 0.1667, 0.1667, 0.1671], ["Si", 0.3333, 0.5, 0.1671], ["Si", 0.5, 0.8333, 0.1671], ["Si", 0.5, 0.3333, 0.1671], ["Si", 0.6667, 0.6667, 0.1671], ["Si", 0.8333, 0.0, 0.1671], ["Si", 0.6667, 0.1667, 0.1671], ["Si", 0.8333, 0.5, 0.1671], ["Si", 0.0, 0.8333, 0.1671], ["Si", 0.0, 0.3333, 0.1671], ["C", 1.0, 0.5, 0.1809], ["C", 0.1667, 0.8333, 0.1809], ["C", 0.0, 0.0, 0.1809], ["C", 0.1667, 0.3333, 0.1809], ["C", 0.3333, 0.6667, 0.1809], ["C", 0.3333, 0.1667, 0.1809], ["C", 0.5, 0.5, 0.1809], ["C", 0.6667, 0.8333, 0.1809], ["C", 0.5, 1.0, 0.1809], ["C", 0.6667, 0.3333, 0.1809], ["C", 0.8333, 0.6667, 0.1809], ["C", 0.8333, 0.1667, 0.1809], ["Si", 1.0, 0.5, 0.2228], ["Si", 0.1667, 0.8333, 0.2228], ["Si", 0.0, 0.0, 0.2228], ["Si", 0.1667, 0.3333, 0.2228], ["Si", 0.3333, 0.6667, 0.2228], ["Si", 0.3333, 0.1667, 0.2228], ["Si", 0.5, 0.5, 0.2228], ["Si", 0.6667, 0.8333, 0.2228], ["Si", 0.5, 1.0, 0.2228], ["Si", 0.6667, 0.3333, 0.2228], ["Si", 0.8333, 0.6667, 0.2228], ["Si", 0.8333, 0.1667, 0.2228], ["C", 0.1667, 0.6667, 0.2368], ["C", 0.3333, 0.0, 0.2368], ["C", 0.1667, 0.1667, 0.2368], ["C", 0.3333, 0.5, 0.2368], ["C", 0.5, 0.8333, 0.2368], ["C", 0.5, 0.3333, 0.2368], ["C", 0.6667, 0.6667, 0.2368], ["C", 0.8333, 0.0, 0.2368], ["C", 0.6667, 0.1667, 0.2368], ["C", 0.8333, 0.5, 0.2368], ["C", 0.0, 0.8333, 0.2368], ["C", 0.0, 0.3333, 0.2368], ["H", 0.1667, 0.6667, 0.2604], ["H", 0.3333, 0.0, 0.2604], ["H", 0.1667, 0.1667, 0.2604], ["H", 0.3333, 0.5, 0.2604], ["H", 0.5, 0.8333, 0.2604], ["H", 0.5, 0.3333, 0.2604], ["H", 0.6667, 0.6667, 0.2604], ["H", 0.8333, 0.0, 0.2604], ["H", 0.6667, 0.1667, 0.2604], ["H", 0.8333, 0.5, 0.2604], ["H", 0.0, 0.8333, 0.2604], ["H", 0.0, 0.3333, 0.2604], ["Y", 0.1525, 0.4952, 0.6737], ["O", 0.571, 0.5783, 0.7558], ["Y", 0.6602, 0.0062, 0.7392], ["O", 0.1696, 0.8337, 0.9632], ["O", 0.5948, 0.5632, 0.855], ["O", 0.9861, 0.2507, 0.8089], ["Ho", 0.4487, 0.8918, 0.8038], ["O", 0.3477, 0.6848, 0.9651], ["O", 0.668, 0.3395, 0.6411], ["O", 0.8445, 0.1473, 0.6989], ["Ho", 0.8438, 0.966, 0.6757], ["Y", 0.8416, 0.0001, 0.8044], ["O", 0.4157, 0.3301, 0.6993], ["O", 0.871, 0.1711, 0.9647], ["Ho", 0.324, 0.5349, 0.931], ["Ho", 0.6945, 0.1919, 0.6716], ["O", 0.9399, 0.7101, 0.7572], ["O", 0.7662, 0.287, 0.8502], ["O", 0.6754, 0.0514, 0.7884], ["Y", 0.3683, 0.3583, 0.8644], ["O", 0.0422, 0.5828, 0.7061], ["Y", 0.3367, 0.1608, 0.7994], ["O", 0.6686, 0.3309, 0.9616], ["Ho", 0.8435, 0.4893, 0.7321], ["O", 0.2267, 0.9008, 0.7181], ["O", 0.7941, 0.6362, 0.7027], ["Ho", 0.1963, 0.4464, 0.8056], ["O", 0.2358, 0.9253, 0.7837], ["O", 0.8601, 0.0162, 0.8539], ["O", 0.9934, 0.4843, 0.9633], ["Y", 0.0273, 0.7225, 0.8045], ["O", 0.2459, 0.1904, 0.7527], ["O", 0.539, 0.7135, 0.91], ["O", 0.8461, 0.6593, 0.9618], ["O", 0.1648, 0.3328, 0.6422], ["O", 0.6718, 0.3328, 0.7029], ["O", 0.7883, 0.5217, 0.8126], ["Y", 0.7172, 0.2707, 0.7982], ["O", 0.0472, 0.7312, 0.8547], ["O", 0.9939, 0.4928, 0.6429], ["Y", 0.5491, 0.1204, 0.8675], ["O", 0.6305, 0.0796, 0.9076], ["O", 0.3255, 0.6634, 0.6425], ["O", 0.4955, 0.1147, 0.8202], ["O", 0.4537, 0.8386, 0.7572], ["O", 0.1672, 0.8311, 0.6431], ["Ho", 0.0418, 0.6584, 0.9341], ["O", 0.1935, 0.4523, 0.8562], ["O", 0.0132, 0.9551, 0.7003], ["O", 0.543, 0.2588, 0.768], ["O", 0.5229, 0.0079, 0.643], ["Y", 0.0032, 0.2465, 0.7407], ["O", 0.1524, 0.3274, 0.7032], ["Ho", 0.6455, 0.7932, 0.8657], ["Y", 0.2036, 0.1911, 0.673], ["O", 0.1881, 0.4671, 0.7575], ["O", 0.1831, 0.3655, 0.9649], ["O", 0.3413, 0.1734, 0.6419], ["Ho", 0.0245, 0.9339, 0.859], ["Y", 0.4531, 0.1742, 0.7251], ["Y", 0.4846, 0.878, 0.9334], ["Ho", 0.6303, 0.4785, 0.6718], ["O", 0.8798, 0.9956, 0.7542], ["Ho", 0.0837, 0.1749, 0.9392], ["Y", 0.2275, 0.6808, 0.8624], ["Y", 0.0999, 0.9566, 0.7475], ["O", 0.5426, 0.3113, 0.8862], ["O", 0.6641, 0.8439, 0.6434], ["O", 0.2151, 0.6672, 0.8099], ["O", 0.633, 0.786, 0.8146], ["Ho", 0.953, 0.2547, 0.8604], ["O", 0.2455, 0.6871, 0.9104], ["O", 0.4536, 0.8636, 0.8557], ["O", 0.8443, 0.3075, 0.7544], ["O", 0.8393, 0.7936, 0.8917], ["O", 0.5355, 0.0329, 0.7035], ["O", 0.8355, 0.6707, 0.644], ["O", 0.4992, 0.0243, 0.9652], ["Ho", 0.603, 0.5695, 0.8048], ["O", 0.3049, 0.1658, 0.9619], ["O", 0.9649, 0.9667, 0.9622], ["O", 0.6595, 0.8403, 0.7065], ["Ho", 0.8134, 0.2782, 0.9315], ["O", 0.375, 0.3926, 0.8112], ["Y", 0.3582, 0.4538, 0.7316], ["Ho", 0.7722, 0.5041, 0.8659], ["Ho", 0.4832, 0.313, 0.9355], ["O", 0.4945, 0.508, 0.6417], ["O", 0.3372, 0.6394, 0.7049], ["Ho", 0.7581, 0.7534, 0.7368], ["O", 0.507, 0.511, 0.9599], ["O", 0.9775, 0.896, 0.8123], ["O", 0.6522, 0.8568, 0.9639], ["O", 0.0129, 0.0194, 0.642], ["O", 0.3028, 0.3322, 0.9113], ["O", 0.9789, 0.2408, 0.907], ["Ho", 0.026, 0.7624, 0.6801], ["Y", 0.4807, 0.8213, 0.6749], ["O", 0.8816, 0.4835, 0.9038], ["Y", 0.2423, 0.7177, 0.739], ["Y", 0.7476, 0.761, 0.937], ["O", 0.2396, 0.1321, 0.8491]]}, "structure_after_r2scan": {"lattice_angstrom": [[9.228, 5.328, 0.0], [-9.228, 5.328, 0.0], [0.0, 0.0, 45.204]], "sites_fractional": [["Si", 0.9982, 0.5041, 0.6079], ["Si", 0.1669, 0.8342, 0.6083], ["Si", 0.0035, 0.0038, 0.6064], ["Si", 0.1689, 0.3311, 0.6062], ["Si", 0.3288, 0.6639, 0.6068], ["Si", 0.338, 0.1679, 0.6067], ["Si", 0.4984, 0.5014, 0.6073], ["Si", 0.6618, 0.8315, 0.6073], ["Si", 0.4998, 0.9977, 0.6078], ["Si", 0.6677, 0.3367, 0.6062], ["Si", 0.8331, 0.6701, 0.6087], ["Si", 0.8344, 0.1675, 0.5978], ["C", 0.1648, 0.6669, 0.5929], ["C", 0.3353, 0.9994, 0.5933], ["C", 0.1691, 0.1669, 0.592], ["C", 0.3318, 0.4997, 0.5925], ["C", 0.4975, 0.8318, 0.593], ["C", 0.5018, 0.3357, 0.5924], ["C", 0.6669, 0.6688, 0.5933], ["C", 0.8319, 0.9985, 0.5926], ["C", 0.6658, 0.1669, 0.5928], ["C", 0.8334, 0.5032, 0.5932], ["C", 0.9999, 0.835, 0.5935], ["C", 0.0014, 0.3361, 0.593], ["Si", 0.1661, 0.6671, 0.5512], ["Si", 0.3332, 0.999, 0.5514], ["Si", 0.1679, 0.1666, 0.5507], ["Si", 0.3335, 0.4998, 0.5509], ["Si", 0.4985, 0.8321, 0.5511], ["Si", 0.5004, 0.3344, 0.5509], ["Si", 0.6665, 0.6667, 0.5513], ["Si", 0.8329, 0.9986, 0.5498], ["Si", 0.6655, 0.1665, 0.5498], ["Si", 0.8335, 0.5018, 0.5512], ["Si", 0.0003, 0.8333, 0.5514], ["Si", 0.001, 0.3348, 0.55], ["C", 0.1667, 0.5, 0.5367], ["C", 0.3333, 0.8333, 0.5367], ["C", 0.1667, 1.0, 0.5367], ["C", 0.3333, 0.3333, 0.5367], ["C", 0.5, 0.6667, 0.5367], ["C", 0.5, 0.1667, 0.5367], ["C", 0.6667, 0.5, 0.5367], ["C", 0.8333, 0.8333, 0.5367], ["C", 0.6667, 1.0, 0.5367], ["C", 0.8333, 0.3333, 0.5367], ["C", 0.0, 0.6667, 0.5367], ["C", 0.0, 0.1667, 0.5367], ["Si", 0.1667, 0.5, 0.4948], ["Si", 0.3333, 0.8333, 0.4948], ["Si", 0.1667, 1.0, 0.4948], ["Si", 0.3333, 0.3333, 0.4948], ["Si", 0.5, 0.6667, 0.4948], ["Si", 0.5, 0.1667, 0.4948], ["Si", 0.6667, 0.5, 0.4948], ["Si", 0.8333, 0.8333, 0.4948], ["Si", 0.6667, 1.0, 0.4948], ["Si", 0.8333, 0.3333, 0.4948], ["Si", 0.0, 0.6667, 0.4948], ["Si", 0.0, 0.1667, 0.4948], ["C", 0.1667, 0.6667, 0.4809], ["C", 0.3333, 0.0, 0.4809], ["C", 0.1667, 0.1667, 0.4809], ["C", 0.3333, 0.5, 0.4809], ["C", 0.5, 0.8333, 0.4809], ["C", 0.5, 0.3333, 0.4809], ["C", 0.6667, 0.6667, 0.4809], ["C", 0.8333, 0.0, 0.4809], ["C", 0.6667, 0.1667, 0.4809], ["C", 0.8333, 0.5, 0.4809], ["C", 0.0, 0.8333, 0.4809], ["C", 0.0, 0.3333, 0.4809], ["Si", 0.1667, 0.6667, 0.4391], ["Si", 0.3333, 0.0, 0.4391], ["Si", 0.1667, 0.1667, 0.4391], ["Si", 0.3333, 0.5, 0.4391], ["Si", 0.5, 0.8333, 0.4391], ["Si", 0.5, 0.3333, 0.4391], ["Si", 0.6667, 0.6667, 0.4391], ["Si", 0.8333, 0.0, 0.4391], ["Si", 0.6667, 0.1667, 0.4391], ["Si", 0.8333, 0.5, 0.4391], ["Si", 0.0, 0.8333, 0.4391], ["Si", 0.0, 0.3333, 0.4391], ["C", 1.0, 0.5, 0.4253], ["C", 0.1667, 0.8333, 0.4253], ["C", 0.0, 0.0, 0.4253], ["C", 0.1667, 0.3333, 0.4253], ["C", 0.3333, 0.6667, 0.4253], ["C", 0.3333, 0.1667, 0.4253], ["C", 0.5, 0.5, 0.4253], ["C", 0.6667, 0.8333, 0.4253], ["C", 0.5, 1.0, 0.4253], ["C", 0.6667, 0.3333, 0.4253], ["C", 0.8333, 0.6667, 0.4253], ["C", 0.8333, 0.1667, 0.4253], ["Si", 1.0, 0.5, 0.3834], ["Si", 0.1667, 0.8333, 0.3834], ["Si", 0.0, 0.0, 0.3834], ["Si", 0.1667, 0.3333, 0.3834], ["Si", 0.3333, 0.6667, 0.3834], ["Si", 0.3333, 0.1667, 0.3834], ["Si", 0.5, 0.5, 0.3834], ["Si", 0.6667, 0.8333, 0.3834], ["Si", 0.5, 1.0, 0.3834], ["Si", 0.6667, 0.3333, 0.3834], ["Si", 0.8333, 0.6667, 0.3834], ["Si", 0.8333, 0.1667, 0.3834], ["C", 0.1667, 0.6667, 0.3695], ["C", 0.3333, 0.0, 0.3695], ["C", 0.1667, 0.1667, 0.3695], ["C", 0.3333, 0.5, 0.3695], ["C", 0.5, 0.8333, 0.3695], ["C", 0.5, 0.3333, 0.3695], ["C", 0.6667, 0.6667, 0.3695], ["C", 0.8333, 0.0, 0.3695], ["C", 0.6667, 0.1667, 0.3695], ["C", 0.8333, 0.5, 0.3695], ["C", 0.0, 0.8333, 0.3695], ["C", 0.0, 0.3333, 0.3695], ["H", 0.1667, 0.6667, 0.3458], ["H", 0.3333, 0.0, 0.3458], ["H", 0.1667, 0.1667, 0.3458], ["H", 0.3333, 0.5, 0.3458], ["H", 0.5, 0.8333, 0.3458], ["H", 0.5, 0.3333, 0.3458], ["H", 0.6667, 0.6667, 0.3458], ["H", 0.8333, 0.0, 0.3458], ["H", 0.6667, 0.1667, 0.3458], ["H", 0.8333, 0.5, 0.3458], ["H", 0.0, 0.8333, 0.3458], ["H", 0.0, 0.3333, 0.3458], ["Si", 0.9989, 0.4942, 1.0], ["Si", 0.1678, 0.8309, 0.9984], ["Si", 0.9897, 0.9872, 0.9989], ["Si", 0.1694, 0.3395, 0.0014], ["Si", 0.3351, 0.669, 0.0012], ["Si", 0.3241, 0.1608, 0.9989], ["Si", 0.5015, 0.5006, 0.9981], ["Si", 0.6621, 0.8372, 0.0], ["Si", 0.5002, 0.0043, 0.0004], ["Si", 0.6674, 0.3298, 0.9987], ["Si", 0.8372, 0.6622, 0.9987], ["Si", 0.8401, 0.1652, 0.0005], ["C", 0.1652, 0.6637, 0.0135], ["C", 0.3308, 0.9996, 0.0135], ["C", 0.1592, 0.163, 0.0124], ["C", 0.3384, 0.5024, 0.0141], ["C", 0.4986, 0.8361, 0.0147], ["C", 0.4978, 0.3307, 0.0117], ["C", 0.6687, 0.6678, 0.0115], ["C", 0.8312, 0.996, 0.0143], ["C", 0.6712, 0.1675, 0.0135], ["C", 0.8321, 0.4963, 0.0133], ["C", 0.0003, 0.8291, 0.0132], ["C", 0.0018, 0.3331, 0.015], ["Si", 0.1661, 0.6662, 0.0554], ["Si", 0.3324, 0.9997, 0.0553], ["Si", 0.1645, 0.1652, 0.0551], ["Si", 0.3347, 0.5005, 0.0558], ["Si", 0.4999, 0.8341, 0.0559], ["Si", 0.4995, 0.3327, 0.0547], ["Si", 0.6671, 0.6668, 0.0548], ["Si", 0.8329, 0.9992, 0.0558], ["Si", 0.6678, 0.1671, 0.0554], ["Si", 0.8331, 0.4993, 0.0553], ["Si", 0.0001, 0.8325, 0.0552], ["Si", 0.0002, 0.3335, 0.0561], ["C", 0.1667, 0.5, 0.0695], ["C", 0.3333, 0.8333, 0.0695], ["C", 0.1667, 1.0, 0.0695], ["C", 0.3333, 0.3333, 0.0695], ["C", 0.5, 0.6667, 0.0695], ["C", 0.5, 0.1667, 0.0695], ["C", 0.6667, 0.5, 0.0695], ["C", 0.8333, 0.8333, 0.0695], ["C", 0.6667, 1.0, 0.0695], ["C", 0.8333, 0.3333, 0.0695], ["C", 0.0, 0.6667, 0.0695], ["C", 0.0, 0.1667, 0.0695], ["Si", 0.1667, 0.5, 0.1114], ["Si", 0.3333, 0.8333, 0.1114], ["Si", 0.1667, 1.0, 0.1114], ["Si", 0.3333, 0.3333, 0.1114], ["Si", 0.5, 0.6667, 0.1114], ["Si", 0.5, 0.1667, 0.1114], ["Si", 0.6667, 0.5, 0.1114], ["Si", 0.8333, 0.8333, 0.1114], ["Si", 0.6667, 1.0, 0.1114], ["Si", 0.8333, 0.3333, 0.1114], ["Si", 0.0, 0.6667, 0.1114], ["Si", 0.0, 0.1667, 0.1114], ["C", 0.1667, 0.6667, 0.1254], ["C", 0.3333, 0.0, 0.1254], ["C", 0.1667, 0.1667, 0.1254], ["C", 0.3333, 0.5, 0.1254], ["C", 0.5, 0.8333, 0.1254], ["C", 0.5, 0.3333, 0.1254], ["C", 0.6667, 0.6667, 0.1254], ["C", 0.8333, 0.0, 0.1254], ["C", 0.6667, 0.1667, 0.1254], ["C", 0.8333, 0.5, 0.1254], ["C", 0.0, 0.8333, 0.1254], ["C", 0.0, 0.3333, 0.1254], ["Si", 0.1667, 0.6667, 0.1671], ["Si", 0.3333, 0.0, 0.1671], ["Si", 0.1667, 0.1667, 0.1671], ["Si", 0.3333, 0.5, 0.1671], ["Si", 0.5, 0.8333, 0.1671], ["Si", 0.5, 0.3333, 0.1671], ["Si", 0.6667, 0.6667, 0.1671], ["Si", 0.8333, 0.0, 0.1671], ["Si", 0.6667, 0.1667, 0.1671], ["Si", 0.8333, 0.5, 0.1671], ["Si", 0.0, 0.8333, 0.1671], ["Si", 0.0, 0.3333, 0.1671], ["C", 1.0, 0.5, 0.1809], ["C", 0.1667, 0.8333, 0.1809], ["C", 0.0, 0.0, 0.1809], ["C", 0.1667, 0.3333, 0.1809], ["C", 0.3333, 0.6667, 0.1809], ["C", 0.3333, 0.1667, 0.1809], ["C", 0.5, 0.5, 0.1809], ["C", 0.6667, 0.8333, 0.1809], ["C", 0.5, 1.0, 0.1809], ["C", 0.6667, 0.3333, 0.1809], ["C", 0.8333, 0.6667, 0.1809], ["C", 0.8333, 0.1667, 0.1809], ["Si", 1.0, 0.5, 0.2228], ["Si", 0.1667, 0.8333, 0.2228], ["Si", 0.0, 0.0, 0.2228], ["Si", 0.1667, 0.3333, 0.2228], ["Si", 0.3333, 0.6667, 0.2228], ["Si", 0.3333, 0.1667, 0.2228], ["Si", 0.5, 0.5, 0.2228], ["Si", 0.6667, 0.8333, 0.2228], ["Si", 0.5, 1.0, 0.2228], ["Si", 0.6667, 0.3333, 0.2228], ["Si", 0.8333, 0.6667, 0.2228], ["Si", 0.8333, 0.1667, 0.2228], ["C", 0.1667, 0.6667, 0.2368], ["C", 0.3333, 0.0, 0.2368], ["C", 0.1667, 0.1667, 0.2368], ["C", 0.3333, 0.5, 0.2368], ["C", 0.5, 0.8333, 0.2368], ["C", 0.5, 0.3333, 0.2368], ["C", 0.6667, 0.6667, 0.2368], ["C", 0.8333, 0.0, 0.2368], ["C", 0.6667, 0.1667, 0.2368], ["C", 0.8333, 0.5, 0.2368], ["C", 0.0, 0.8333, 0.2368], ["C", 0.0, 0.3333, 0.2368], ["H", 0.1667, 0.6667, 0.2604], ["H", 0.3333, 0.0, 0.2604], ["H", 0.1667, 0.1667, 0.2604], ["H", 0.3333, 0.5, 0.2604], ["H", 0.5, 0.8333, 0.2604], ["H", 0.5, 0.3333, 0.2604], ["H", 0.6667, 0.6667, 0.2604], ["H", 0.8333, 0.0, 0.2604], ["H", 0.6667, 0.1667, 0.2604], ["H", 0.8333, 0.5, 0.2604], ["H", 0.0, 0.8333, 0.2604], ["H", 0.0, 0.3333, 0.2604], ["Y", 0.1491, 0.4781, 0.673], ["O", 0.5508, 0.5548, 0.7577], ["Y", 0.6497, 0.9768, 0.7403], ["O", 0.1656, 0.8204, 0.9626], ["O", 0.5757, 0.5258, 0.8542], ["O", 0.9676, 0.2275, 0.8103], ["Ho", 0.4248, 0.8693, 0.8022], ["O", 0.348, 0.6766, 0.9652], ["O", 0.6723, 0.3299, 0.6423], ["O", 0.8332, 0.1087, 0.6952], ["Ho", 0.835, 0.9153, 0.6769], ["Y", 0.8435, 0.9735, 0.8041], ["O", 0.4215, 0.3247, 0.7011], ["O", 0.8692, 0.1683, 0.9649], ["Ho", 0.3287, 0.5271, 0.9318], ["Ho", 0.6852, 0.1733, 0.6742], ["O", 0.9202, 0.6835, 0.7609], ["O", 0.7477, 0.252, 0.8513], ["O", 0.6613, 0.0139, 0.7906], ["Y", 0.358, 0.334, 0.8656], ["O", 0.0226, 0.5309, 0.7085], ["Y", 0.2803, 0.0998, 0.8051], ["O", 0.6652, 0.3242, 0.9619], ["Ho", 0.8264, 0.4594, 0.7355], ["O", 0.1903, 0.8262, 0.7163], ["O", 0.7924, 0.6242, 0.705], ["Ho", 0.1834, 0.4108, 0.8059], ["O", 0.2299, 0.8762, 0.7828], ["O", 0.8583, 0.9891, 0.854], ["O", 0.9893, 0.4775, 0.9636], ["Y", 0.0225, 0.6999, 0.8063], ["O", 0.2655, 0.1403, 0.7553], ["O", 0.5414, 0.7014, 0.909], ["O", 0.8455, 0.6544, 0.9618], ["O", 0.1614, 0.323, 0.6422], ["O", 0.6748, 0.3252, 0.7028], ["O", 0.7949, 0.4958, 0.8176], ["Y", 0.7223, 0.2442, 0.7992], ["O", 0.0646, 0.7298, 0.8549], ["O", 0.9972, 0.5018, 0.644], ["Y", 0.5276, 0.0941, 0.8667], ["O", 0.6161, 0.064, 0.9065], ["O", 0.3223, 0.6586, 0.6432], ["O", 0.4794, 0.0966, 0.8169], ["O", 0.4433, 0.8034, 0.7576], ["O", 0.1625, 0.8294, 0.644], ["Ho", 0.0368, 0.6426, 0.934], ["O", 0.1796, 0.4184, 0.8563], ["O", 0.0305, 0.9451, 0.6987], ["O", 0.6148, 0.3245, 0.7674], ["O", 0.5223, 0.0023, 0.6439], ["Y", 0.9911, 0.2192, 0.7365], ["O", 0.1522, 0.308, 0.7023], ["Ho", 0.647, 0.7565, 0.8635], ["Y", 0.1943, 0.1675, 0.6722], ["O", 0.1778, 0.4284, 0.7576], ["O", 0.1821, 0.362, 0.9651], ["O", 0.3446, 0.1713, 0.6422], ["Ho", 0.0244, 0.9123, 0.8608], ["Y", 0.474, 0.1943, 0.7304], ["Y", 0.483, 0.8657, 0.9338], ["Ho", 0.631, 0.468, 0.6721], ["O", 0.8761, 0.972, 0.7537], ["Ho", 0.0782, 0.1721, 0.9401], ["Y", 0.2239, 0.6527, 0.8622], ["Y", 0.0982, 0.9196, 0.7446], ["O", 0.5378, 0.2919, 0.8876], ["O", 0.6614, 0.8425, 0.6437], ["O", 0.195, 0.6259, 0.8097], ["O", 0.6841, 0.7437, 0.8129], ["Ho", 0.9361, 0.2246, 0.8612], ["O", 0.2418, 0.6675, 0.9102], ["O", 0.4471, 0.8319, 0.8515], ["O", 0.8261, 0.2605, 0.7526], ["O", 0.8298, 0.7568, 0.8899], ["O", 0.5307, 0.0277, 0.7073], ["O", 0.8305, 0.6703, 0.6453], ["O", 0.5031, 0.0173, 0.9648], ["Ho", 0.596, 0.5088, 0.803], ["O", 0.304, 0.1595, 0.9626], ["O", 0.9657, 0.9642, 0.9622], ["O", 0.6462, 0.8093, 0.7083], ["Ho", 0.7977, 0.2592, 0.9314], ["O", 0.3522, 0.343, 0.8131], ["Y", 0.3579, 0.454, 0.7289], ["Ho", 0.7528, 0.4688, 0.8674], ["Ho", 0.479, 0.3041, 0.9367], ["O", 0.4981, 0.5049, 0.6428], ["O", 0.3291, 0.6206, 0.7043], ["Ho", 0.743, 0.7245, 0.7407], ["O", 0.5039, 0.5018, 0.9603], ["O", 0.0314, 0.9236, 0.8125], ["O", 0.6514, 0.8468, 0.9636], ["O", 0.9996, 0.018, 0.6422], ["O", 0.2976, 0.3215, 0.9125], ["O", 0.961, 0.2158, 0.9074], ["Ho", 0.0213, 0.7222, 0.6799], ["Y", 0.4751, 0.8108, 0.6755], ["O", 0.8769, 0.463, 0.9039], ["Y", 0.2246, 0.6755, 0.7412], ["Y", 0.7505, 0.7554, 0.9367], ["O", 0.2449, 0.0968, 0.8566]]}, "definitions": "The barrier for holes is the channel's valence edge less the insulator's, and that for electrons is the insulator's conduction edge less the channel's. By our own rule, the glass's valence edge passes over one filled level for every 20 anions, which in oxides usually puts it 0.2 to 0.7 eV under the highest, and with nitrogen can put it further. Its conduction edge passes over up to as many empty levels that are spread over fewer than ten atoms.", "notes_on_the_results": {"caveats": ["Half or more of this design's stacks partly crystallised, so its mean barriers aren't those of a wholly amorphous insulator."]}, "run_times": ["r²SCAN and HSE06 on the channel's crystal in our DFT code (8 atoms): 8 s on 16 vCPUs (Intel Xeon).", "melt, quench and vibrations of the glass with PET-MAD, 6 runs (100 atoms): 1,617 to 1,989 s each on 4 vCPUs (Intel Xeon).", "r²SCAN relaxation of the glass in our DFT code, 6 runs (100 atoms): 175 to 1,210 s each on 16 vCPUs (Intel Xeon).", "levels of the glass in our DFT code, once with HSE06 and twice with dielectric-dependent PBE0, 6 runs (100 atoms): 200 to 549 s each on 16 vCPUs (AMD EPYC, Intel Xeon).", "melt and quench of the insulator on the channel with PET-MAD, 10 runs (270 atoms): 1,146 to 2,612 s each on 16 vCPUs (AMD EPYC).", "r²SCAN relaxation of the stack in our DFT code, 10 runs (366 atoms): 250 to 717 s each on 16 vCPUs (Intel Xeon)."]}